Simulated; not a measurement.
{"formula": "SbAs3Se6", "space_group": "P2_1/m", "property": "electronic permittivity and Born charges", "method": {"name": "HSE06 perturbation theory, with the ions held, on the structure from r²SCAN+rVV10", "program": "dft", "known_error": "In our tests of HSE06 on 19 crystals without moments, the electronic permittivity was typically 2% from the measured one, and at worst 35% too low."}, "notes": ["Those differ slightly, which adds to the error of any difference between the runs, and can by itself fail a check.", "The structure's stability wasn't tested in HSE06.", "The values leave out spin–orbit coupling.", "The remaining notes are on the crystal's structure and ground state.", "Without spin–orbit coupling, a narrow gap in r²SCAN+rVV10 of a compound of Sb, Te, Hg or Tl can be too wide as well as too narrow."], "caution": "Some of these results are doubtful; see the notes after them.", "structure": {"cell": {"a": 11.642, "b": 3.809, "c": 12.126, "beta": 107.32}, "sites": [["Sb", "2e", 0.1679, 0.25, 0.4781], ["As", "2e", 0.3645, 0.25, 0.947], ["As", "2e", 0.5882, 0.25, 0.6299], ["As", "2e", 0.9143, 0.25, 0.1488], ["Se", "2e", 0.14, 0.25, 0.9928], ["Se", "2e", 0.2532, 0.25, 0.2959], ["Se", "2e", 0.5602, 0.25, 0.8944], ["Se", "2e", 0.6041, 0.25, 0.437], ["Se", "2e", 0.7385, 0.25, 0.2149], ["Se", "2e", 0.984, 0.25, 0.6312]], "relaxed_in": "r²SCAN+rVV10", "starting_structure": "a calculated one from the Alexandria database"}, "values": {"electronic_permittivity": null, "refractive_index": null, "principal_refractive_indices": null, "birefringence": null, "reflectance_below_the_gap": null, "electronic_polarisability_Å3_per_formula_unit": null, "electronic_permittivity_tensor": null, "born_charges_e": null}, "ground_state": {"method": "r²SCAN+rVV10", "program": "dft", "energy_above_hull_meV_per_atom": 27, "magnetic_order": "none"}, "notes_on_the_results": {"notes": ["The numbers that follow are only as calculated, and are too unsure to count as results. The response to a field didn't converge with the k-points of our usual mesh, and no finer one was run.", "Electronic permittivity ε∞, with the ions held: 16.56 along b, and from 8.39 to 14.61 in the plane of a and c, with a mean of 13.19. Well below the gap and above the vibrations, the mean gives a refractive index of 3.631, and the birefringence is 1.174.", "Born charges in e, as means over directions, with their range over an element's sites: Sb +4.98, As +2.72 to +4.84, Se −3.36 to −1.89.", "Where the gap without exact exchange is narrow or closed, as it is here, HSE06's electronic permittivity can be far off."]}, "run_times": {"this_property": ["HSE06 single point (20 atoms, 18 k-points): 80 s on 16 vCPUs (Intel Xeon).", "HSE06 DFPT permittivity and Born charges with their ground state (20 atoms, 18 k-points): 34 min on 32 vCPUs (Intel Xeon).", "r²SCAN DFPT permittivity and Born charges with their ground state (20 atoms, 18 k-points): 4.1 min on 16 vCPUs (Intel Xeon).", "r²SCAN DFPT permittivity and Born charges with their ground state (20 atoms, 72 k-points, further k-points of its own for the field's response): 14 s on one H100 GPU.", "Together these used 20 vCPU-hours and 14 s of an H100."]}}